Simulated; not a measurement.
{"formula": "Ag2FeScO4", "space_group": "P-3m1", "property": "magnetic ordering temperature, exchange couplings and magnons", "method": {"name": "r²SCAN+U (U = 2.5 eV on Fe) fit to collinear orders' energies, with a classical Monte Carlo", "program": "The DFT code and UppASD 6.0.2", "known_error": "On oxides and fluorides with a U it was mostly too low, and came within a quarter of the measured ordering temperature for 7 of 9 in our first test but only 1 of 11 in a second, where it gave 0.1 to 2 times the measured one, and it was far too high for a ferromagnetic iodide."}, "notes": ["These values belong to the calculated collinear order, which may well not be the real one, and another order would have others.", "The couplings are from the energies of collinear orders, with the relaxed crystal held. 14 runs were made, in cells of up to 32 atoms. The k-meshes have 24 to 64 points. The order's distortion, which is averaged out of the structure, is left out of these runs too. It lowers the calculated order, so the model can understate that order's stability and its ordering temperature.", "The model leaves out anisotropy, which can hold a collinear order against a small gain.", "The Curie–Weiss temperature is much rougher than an ordering temperature, and can have the wrong sign where couplings compete.", "A coupling's neighbours are the number of such pairs that an atom of its first site has, on average.", "With the same couplings, quantum spins S would have mean-field and Curie–Weiss temperatures (S + 1)/S times as large as these classical ones.", "With a U the couplings and magnons may still be too strong. Classical spins order too low, which can hide that in the temperature.", "The remaining notes are on the crystal's structure and ground state.", "In our tests on oxides, the gap in r²SCAN with a U missed measured ones by 0.5 eV on average, and was about as often too wide as too narrow.", "r²SCAN+U can choose the wrong magnetic order, or give one to a crystal that really has none."], "caution": "Some of these results are doubtful; see the notes after them.", "values": {"neel_temperature_K": null, "mean_field_temperature_K": null, "curie_weiss_temperature_K": -89, "model_keeps_the_order": false, "magnon_bandwidth_meV": null, "mean_spins_with_what_they_induce_μB": {"Fe": 5.0}, "chief_couplings": [{"pair": "Fe–Fe", "distance_Å": 3.13, "neighbours": 6, "spins": "67% opposed", "J_meV": -1.72}, {"pair": "Fe–Fe", "distance_Å": 5.42, "neighbours": 6, "spins": "33% opposed", "J_meV": -0.64}, {"pair": "Fe–Fe", "distance_Å": 6.26, "neighbours": 6, "spins": "67% opposed", "J_meV": -1.46}]}, "structure": {"cell": {"a": 3.129, "c": 12.405}, "sites": [["Ag", "2d", "1/3", "2/3", 0.2472], ["Fe", "1a", 0, 0, 0], ["Sc", "1b", 0, 0, 0.5], ["O", "2d", "1/3", "2/3", 0.0793], ["O", "2d", "1/3", "2/3", 0.4149]], "relaxed_in": "r²SCAN+U (U = 2.5 eV on Fe)", "starting_structure": "a calculated one from the Open Quantum Materials Database"}, "ground_state": {"method": "r²SCAN+U", "program": "dft", "energy_above_hull_meV_per_atom": 13, "magnetic_order": "antiferromagnetic"}, "notes_on_the_results": {"notes": ["They are fitted to E = −Σ J e·e over pairs of unit vectors, so a positive J favours parallel spins. There are 4 couplings, out to 12.4 Å, which take in those of longer bonds. Of the couplings, 1 is too small to tell from none, and taken as none. The fit misses the energies by 0.02 meV per spin, where those energies span 14 meV per spin.", "All of one atom's couplings add up to: Fe +5.09 meV. In such a sum each counts as positive where it favours this order. In the model, parallel spins lie 14 meV per spin above this order, with the structure held.", "Cooled in UppASD, the model ends in a spiral or canted state, 0.31 meV per spin below this order. That gain is 11.0% of the cooled state's energy. In that state the Fe–Fe pairs at 3.13 Å that are parallel in this order have a mean cosine of −0.50, and the Fe–Fe pairs at 6.26 Å that are parallel in this order have a mean cosine of −0.50.", "In a classical Monte Carlo (UppASD) the cooled state orders at 7.2 K, against 22 K in mean field. Since that state isn't the collinear order that was calculated, neither of its temperatures is given as a value. In one direction its order has next to no stiffness, since its layers or chains are hardly coupled or since couplings cancel, and a lone layer or chain of such spins never quite orders. So the Monte Carlo's figure is only an estimate: the temperature at which the order spreads across the finite sample that was simulated, or across one of its layers. Whether and where the real crystal orders would depend on its anisotropy and on quantum fluctuations, which are left out.", "The remaining notes are on the crystal's structure and ground state.", "In its magnetic order, a distortion shifts atoms by up to 0.01 Å, which is averaged out in the structure that is given."]}, "run_times": {"this_property": ["r²SCAN+U single point, 8 runs (32 atoms, spin-polarised): from 9 s (25 k-points) to 14 s (24 k-points) on 16 vCPUs (AMD EPYC), summing to 90 s.", "r²SCAN+U single point, 6 runs (16 atoms, spin-polarised): from 11 s (64 k-points) to 22 s (60 k-points) on 4 vCPUs (AMD EPYC), summing to 1.7 min.", "UppASD, classical Heisenberg Monte Carlo temperature scan with the model's ground state (4 spins and 36 couplings per cell, supercells of some thousands of spins): 35 s on 16 vCPUs (AMD EPYC).", "Together these used 40 vCPU-minutes."]}}